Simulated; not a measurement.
{"formula": "Pu7AsBr12", "space_group": "R-3", "property": "relaxed structure and formation energy", "method": {"name": "r²SCAN+U (U = 1 eV on Pu)", "program": "dft", "known_error": "On 18 oxides and halides of Np and Pu in our tests, each left out of the fit of its elements' energies, it missed measured formation enthalpies by 0.04 eV per atom on average, but, partly against estimated enthalpies, it put some halides 0.05 to 0.27 too low."}, "notes": ["A learned potential took the relaxation's first steps, and DFT finished it. No distortion of lower symmetry was looked for, except any that an order of spins or orbitals brings, so the crystal may be unstable against one.", "The values with spin–orbit coupling rest on a further run, with no atom moved and the spins started along c. All the others leave it out.", "The hull is built from a list of measured and predicted phases of these elements, in the same method. Most of those were relaxed by a learned potential and then loosely by DFT, which in a few left the potential's cell as it was.", "The energies of the metals with a U, and of O₂, F₂ and Cl₂, each have a shift that is fitted to measured formation enthalpies.", "The density takes Pu's mass number as 244.", "The states at the Fermi level are averaged over about 0.1 eV.", "A label such as Pu1 counts that element's sites, in the structure's order.", "Our list of phases has no other structure of this formula, so none was compared.", "The moments on plutonium are the spins alone, without the orbital moment, which opposes the spin and is usually as large or larger. The real moments on plutonium, and their order, may be quite different, and in many such metals they vanish. With five 5f electrons plutonium's real moment is about 1 μB at most, and with six it is zero, so a larger spin here doesn't mean a larger real moment.", "Plutonium has no stable isotope, so this crystal is radioactive.", "The formation energy isn't corrected for spin–orbit coupling.", "r²SCAN+U can choose the wrong magnetic order, or give one to a crystal that really has none."], "caution": "Some of these results are doubtful; see the notes after them.", "structure": {"cell": {"a": 15.289, "c": 10.753}, "sites": [["Pu", "3a", 0, 0, 0], ["Pu", "18f", 0.0448, 0.1755, 0.3417], ["As", "3b", 0, 0, 0.5], ["Br", "18f", 0.0237, 0.5852, 0.1609], ["Br", "18f", 0.0449, 0.174, 0.8286]], "relaxed_in": "r²SCAN+U (U = 1 eV on Pu)", "before_relaxation": {"source": "a calculated one from the Alexandria database", "left_out_as_compressed": true, "compared_with": "the relaxed cell, which is over 3% larger"}}, "values": {"formation_energy_eV_per_atom": -1.832, "energy_above_hull_meV_per_atom": 4, "band_gap_eV": 0.0, "states_at_fermi_level_per_eV_per_atom": 0.6, "unenhanced_sommerfeld_coefficient_mJ_per_K2_per_mol_of_atoms": 1.41, "density_g_per_cm3": 6.28, "volume_Å3_per_atom": 36.28, "magnetic_order": "ferromagnetic", "kind_of_order_is_decided_in_this_method": true, "net_moment_μB_per_formula_unit": 41.0, "band_gap_with_spin_orbit_eV": 0.0, "states_at_fermi_level_with_spin_orbit_per_eV_per_atom": 0.91, "dimensions_of_bonding": 3, "is_polar": false, "nearest_neighbours_Å": {"Pu–As": 2.96, "Pu–Br": 3.0}, "neighbours": {"Pu1": "6 Br at 3.02 Å [PuBr₆ octahedron, angles 87 to 93°]", "Pu2": "1 As at 2.96 Å and 5 Br at 3.00 to 3.05 Å [PuAsBr₅ octahedron, angles 85 to 94°]", "As": "6 Pu at 2.96 Å", "Br1": "3 Pu (1 at 3.00, 1 at 3.01 and 1 at 3.05 Å)", "Br2": "3 Pu (2 at 3.02 and 1 at 3.03 Å)"}, "lowest_mixture_of_other_formulas": [{"formula": "PuBr2", "space_group": "P-3m1", "share_of_atoms": 0.75, "formation_energy_eV_per_atom": -1.874, "structure_is_from": "Alexandria"}, {"formula": "Pu2AsBr2", "space_group": "P-3m1", "share_of_atoms": 0.25, "formation_energy_eV_per_atom": -1.725, "structure_is_from": "Alexandria"}], "energy_above_that_mixture_meV_per_atom": 4}, "notes_on_the_results": {"notes": ["Through its 6 Br, Pu1 shares edges with 6 Pu. Through its 1 As and 5 Br, Pu2 shares edges with 6 Pu, and corners with 3 Pu (Pu–As/Br–Pu 178 to 180°).", "The formation energy is relative to Pu's fitted energy, black As (not its usual form) and solid Br₂.", "Occupations of the f shells' natural orbitals, out of 1 for each spin, with U = 1 eV on Pu: Pu1, majority 1.00, 0.99 × 2, 0.96 × 2, 0.94, 0.00 and minority 0.02 × 2, 0.01 × 3, 0.00 × 2; Pu2, majority 0.99 × 3, 0.98 × 2, 0.71, 0.04 and minority 0.02 × 3, 0.01 × 3, 0.00. These 5f orbitals are found without spin–orbit coupling, which would mix them, so the real states are combinations of them.", "The electrons with a U may settle in several states, and this is the lowest that a search found in this cell.", "Spin–orbit coupling's change in the states at the Fermi level is so large that it may come from a sharp peak in the density of states, and is then unreliable.", "The crystal comes out as a metal with its U, which suits insulators: a U favours moments, and an order of charges or orbitals that would open a gap can be missed."]}, "run_times": {"relaxation_and_ground_state": ["The learned potential PET-OMat, first guess at the structure, which DFT may not use (20 atoms): 10 s on 4 vCPUs (AMD EPYC).", "r²SCAN+U single point, with its SCF unconverged, 2 runs (spin-polarised): 2.1 min (20 atoms, 3×3×3 k-mesh) and 17 min (40 atoms, 32 k-points, light settings) on 16 vCPUs (Intel Xeon).", "r²SCAN+U single point, with its SCF unconverged, 4 runs (spin-polarised): from 20 min (80 atoms, 16 k-points, light settings) to 84 min (40 atoms, 80 k-points) on 32 vCPUs (Intel Xeon), summing to 3.1 h.", "r²SCAN+U single point, 11 runs (spin-polarised): from 95 s (20 atoms, 54 k-points, light settings) to 35 min (40 atoms, 3×3×3 k-mesh, light settings) on 16 vCPUs (Intel Xeon), summing to 1.7 h.", "r²SCAN+U single point (40 atoms, 32 k-points, spin-polarised, light settings): 67 min on 32 vCPUs (Intel Xeon).", "r²SCAN+U single point, 2 runs (20 atoms, 2×2×2 k-mesh, spin-polarised, light settings): 97 s to 2.4 min each on 4 vCPUs (Intel Xeon).", "r²SCAN+U search for the lowest filling of the orbitals, 2 runs (20 atoms, 4 k-points, spin-polarised, light settings): 4.5 to 7.8 min each on 4 vCPUs (Intel Xeon).", "r²SCAN+U relaxation, with its SCF unconverged, 6 runs (spin-polarised): from 3.2 min (20 atoms, 4×4×4 k-mesh) to 72 min (40 atoms, 32 k-points) on 16 vCPUs, summing to 2.5 h.", "r²SCAN+U relaxation (20 atoms, 4×4×4 k-mesh, spin-polarised, 10 steps): 75 min on 16 vCPUs (Intel Xeon).", "r²SCAN+U relaxation, 3 runs (20 atoms, spin-polarised): from 19 min (162 k-points, 2 steps) to 35 min (4×4×4 k-mesh, 6 steps) on 32 vCPUs (Intel Xeon), summing to 75 min.", "r²SCAN+U single point, out of memory, 2 runs (spin-polarised): 2 s (40 atoms, 80 k-points) and 3 s (80 atoms, 16 k-points, light settings) on 32 vCPUs (Intel Xeon).", "r²SCAN+U relaxation, out of memory (40 atoms, 32 k-points, spin-polarised): 6 s on 32 vCPUs (Intel Xeon).", "r²SCAN+U single point with band energies, 3 runs (20 atoms, 160 k-points, spin-polarised): from 6.2 min (bands at 84 k-points) to 10 min (bands at 38 k-points) on 16 vCPUs (Intel Xeon), summing to 23 min.", "r²SCAN+U single point with density of states (20 atoms, 3×3×3 k-mesh, 6×6×6 k-mesh for the density of states, spin-polarised): 3.1 min on 16 vCPUs (Intel Xeon).", "r²SCAN+U+SOC single point with density of states (20 atoms, 3×3×3 k-mesh, 6×6×6 k-mesh for the density of states): 36 min on 16 vCPUs (Intel Xeon).", "Together these used 284 vCPU-hours."]}}